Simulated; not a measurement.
{"formula": "SrGa2Ge2O8", "space_group": "P2_1/c", "property": "point defect", "of": {"defect": "Sb on Ge's site", "site": ["Ge", "4e", 0.4411, 0.6986, 0.0575]}, "method": {"name": "r²SCAN supercell at one k-point, searched from several starting structures in PBEsol, relaxed in VASP, given its energies by single points in our DFT code, corrected for its size, and set against HSE06's band edges", "program": "VASP 6.6.1 for the supercells' structures, with our DFT code for their energies, our DFT code for the band edges and the permittivity, and pydefect 0.10.1 for the correction", "known_error": "Twenty donors' levels were 0.15 eV from measured ones on average, but the seven deeper than 0.1 eV were 0.4 off and the worst 1.4; formation energies were 0.5 eV off for Schottky and Frenkel pairs, nearly all in halides, and a like calculation of neutral oxygen vacancies was 0.8 eV off. All those tests but the oxygen vacancies' had VASP's energies for the supercells, and not our DFT code's. The cells weren't relaxed again in our DFT code, which would usually change the energies only slightly. A capture's relaxation and emission peak are more sensitive to that."}, "notes": ["Charges from +1 to −1 were calculated, in a supercell of 104 atoms whose images lie 12.5 Å apart. There, at one mean-value k-point, away from Γ, VASP relaxed twelve defect structures with PBEsol, and then, with r²SCAN, the best at each charge that the defect held. A relaxation stops, often at its first step in the second functional, once it is predicted to gain under 4 meV more in the first or 8 meV in the second, and that gain is counted. One that runs out of steps may have up to 50 meV left. The size correction (after Kumagai and Oba) uses a static permittivity of 7.0 to 7.6 by axis. Of two sites it is on the one that is lowest at a charge of +1, by 0.10 eV in PBEsol. Its other charges were started only there, and on another site its levels may differ.", "The remaining notes are on the crystal's structure and ground state.", "The gap in r²SCAN is typically 20 to 30% too narrow, by our tests."], "caution": "Some of these results are doubtful; see the notes after them.", "values": {"host_band_gap_eV": 5.15, "stable_charges": [1, 0, -1], "transition_levels": [{"charges": "+1/0", "above_valence_band_eV": 3.58, "below_conduction_band_eV": 1.57}, {"charges": "0/-1", "above_valence_band_eV": 3.92, "below_conduction_band_eV": 1.23}], "formation_energy_with_fermi_level_at_valence_band_top_eV": {"+1": -1.66, "0": 1.92, "-1": 5.84}, "formation_energy_with_fermi_level_in_mid_gap_eV": 0.91, "growth_for_these_energies": {"favours_the_defect": "most", "chemical_potentials_from_elements_at_0_K_eV": {"Sb": -0.04, "Ge": -0.96}, "in_equilibrium_with": ["solid Sb₂O₃ from the Materials Project", "solid Ga₄Sb₂O₉ (structure by analogy)", "solid SrGaSbO₅ from Alexandria"]}, "unpaired_electrons": {"+1": 0, "0": 1, "-1": 0}, "capture_of_a_carrier": {"charge_before": 0, "captures": "hole", "zero_phonon_line_eV": 3.58, "relaxation_energy_eV": 1.77, "mean_phonon_energy_meV": 51, "huang_rhys_factor": 34.7, "classical_barrier_to_nonradiative_capture_eV": 0.46, "emission_peak_if_radiative_eV": 1.81, "emission_width_at_300_K_eV": 0.81}}, "structure": {"cell": {"a": 8.592, "b": 9.694, "c": 9.214, "beta": 90.51}, "sites": [["Sr", "4e", 0.2499, 0.0869, 0.1152], ["Ga", "4e", 0.069, 0.6934, 0.0532], ["Ga", "4e", 0.4329, 0.0762, 0.7348], ["Ge", "4e", 0.0618, 0.0799, 0.7428], ["Ge", "4e", 0.4411, 0.6986, 0.0575], ["O", "4e", 0.0166, 0.0789, 0.3089], ["O", "4e", 0.0666, 0.6271, 0.6183], ["O", "4e", 0.0697, 0.1976, 0.6001], ["O", "4e", 0.2448, 0.075, 0.8292], ["O", "4e", 0.2614, 0.6348, 0.0022], ["O", "4e", 0.4243, 0.1981, 0.5843], ["O", "4e", 0.433, 0.6296, 0.6174], ["O", "4e", 0.4809, 0.0917, 0.3055]], "relaxed_in": "r²SCAN", "starting_structure": "a measured one from the Crystallography Open Database"}, "ground_state": {"method": "r²SCAN", "program": "our DFT code", "energy_above_hull_meV_per_atom": 0, "magnetic_order": "none"}, "notes_on_the_results": {"notes": ["Aligned by the mean electrostatic potential, HSE06's valence-band top lies 0.83 eV below r²SCAN's, and its conduction-band bottom 0.37 eV above r²SCAN's, whose gap is 3.94 eV with the supercell's settings. Unless it is said below, a deep level stays put while those edges move, so its depth changes by that edge's shift.", "The formation energies and levels are from single points in our DFT code with r²SCAN, at the same k-point, on the structures that VASP relaxed: the perfect cell's and the defect's at charges of +1, 0 and −1. The elements' energies are our DFT code's too, as the chemical potentials are. The structures, the spins, the orbitals that decide which states count and the relaxation that follows a capture are VASP's. So are r²SCAN's own gap and band edges above, and the energy by which the perfect crystal traps a carrier, which therefore compares only roughly with the energies here.", "At a charge of +1, it has 4 O at 1.88 Å, where Ge had 4 O at 1.74 to 1.76 Å. At a charge of 0, with one unpaired electron and 93% of the atoms' spin on three O and one Sb, it has 4 O at 1.93 to 1.99 Å, where Ge had 4 O at 1.74 to 1.76 Å. At a charge of −1, it has 4 O at 1.99 to 2.09 Å, where Ge had 4 O at 1.74 to 1.76 Å, and lies 0.4 Å off the site, and 2 O atoms have moved 0.6 to 0.7 Å off their sites.", "At a charge of 0 the defect can capture a hole from the valence-band top, which frees 3.58 eV. The atoms then move, by 5.4 amu^½ Å in mass-weighted distance, and give 1.77 eV to phonons, so the emission peaks at 1.81 eV. Of that relaxation, 0.34 eV is the correction for the cell's size, mostly for the ions' polarisation beyond it. The motion and its forces are only those within the cell. By the forces that set off that motion, the phonons' mean energy is 51 meV, and so the Huang–Rhys factor is 35. That makes the band 0.71 eV wide at half its height in the cold, and 0.81 eV at 300 K. The two states' parabolas cross 0.46 eV up, which is the classical barrier to capture without light. Any error in HSE06's gap passes into these energies. Stiff modes rule the phonons' mean energy, so the Huang–Rhys factor is a lower bound. The hole is taken from its band's edge, though by this method it first traps itself in this crystal, by 0.90 eV, which would lower the zero-phonon line by as much. In our tests in GaN, this method's emission peaks were 0.15 to 0.9 eV too low.", "O₂ is taken as no richer than at 1000 K and 1 bar, and all else is at 0 K. With the Fermi level less than 1.66 eV above the valence-band top its energy is below zero, so it would form until it had pushed the Fermi level back.", "Only the nearest neighbours are listed, so longer bonds may be left out. HSE06 often makes so wide a gap too narrow, by a few tenths of an eV or, in the widest, by over 2 eV, so levels may lie further from one edge or both than is given, and one just inside the true gap may be missed. The edges' error also passes into the formation energies of charged states, and of those with a shallow or localised carrier."]}, "run_times": {"this_property": ["Our DFT code, r²SCAN single point (52 atoms, 16 k-points): 18 s on 16 vCPUs (AMD EPYC).", "Our DFT code, r²SCAN single point, 4 runs (104 atoms, 1 k-point): from 29 s (charged cell) to 2.9 min (spin-polarised) on 4 vCPUs (Intel Xeon), summing to 6.8 min.", "Our DFT code, HSE06 single point (52 atoms, 8 k-points): 2.4 min on 32 vCPUs (AMD EPYC).", "Our DFT code, r²SCAN single point with band energies (52 atoms, 36 k-points, bands at 4 k-points): 25 s on 16 vCPUs (AMD EPYC).", "Our DFT code, r²SCAN DFPT Γ-point phonons, permittivity and Born charges with their ground state (52 atoms, 16 k-points, further k-points of its own for the field's response): 5.2 min on 16 vCPUs (AMD EPYC).", "pydefect, finite-size charge corrections, 13 runs: 2 to 3 s each on 4 vCPUs (AMD EPYC), summing to 28 s.", "Its runs, timed or not, include those on the perfect crystal, and any on an element, but not those behind its hull of competing phases."]}}